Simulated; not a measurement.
{"formula": "Na2(NH3)3BC3N3", "space_group": "Cmc2_1", "property": "spin–orbit splittings at the band edges", "method": {"name": "r²SCAN with spin–orbit coupling", "program": "dft", "known_error": "In our tests on 11 semiconductors with no atom heavier than tellurium, r²SCAN's split-off energies were typically 5% under the measured ones (in Carrier and Wei, arXiv:cond-mat/0403409), while its gaps are usually too narrow, and its spin splittings have had only one test against measurement (Sakano et al., arXiv:1205.3005)."}, "notes": ["The bands, and so the gap, were made self-consistent with spin–orbit coupling, with no atom moved.", "The remaining notes are on the crystal's structure and ground state.", "The gap in r²SCAN+rVV10 is typically 20 to 30% too narrow, by our tests."], "structure": {"cell": {"a": 7.863, "b": 10.366, "c": 11.376}, "sites": [["Na", "4a", 0, 0.0269, 0], ["Na", "4a", 0, 0.141, 0.2399], ["B", "4a", 0, 0.2832, 0.8386], ["C", "4a", 0, 0.1703, 0.756], ["C", "8b", 0.1623, 0.3484, 0.8742], ["N", "4a", 0, 0.085, 0.6882], ["N", "4a", 0, 0.373, 0.2126], ["N", "8b", 0.2127, 0.0979, 0.4028], ["N", "8b", 0.2577, 0.1444, 0.0835], ["H", "4a", 0, 0.3773, 0.1233], ["H", "8b", 0.1036, 0.4233, 0.2402], ["H", "8b", 0.163, 0.3612, 0.6543], ["H", "8b", 0.1942, 0.4195, 0.5242], ["H", "8b", 0.2193, 0.267, 0.5482]], "relaxed_in": "r²SCAN+rVV10", "starting_structure": "a calculated one from the Materials Cloud three-dimensional crystals database, as copied in the data set Massive Atomic Diversity"}, "values": {"r²SCAN_gap_without_the_coupling_eV": 2.6, "r²SCAN_gap_with_the_coupling_eV": 2.6, "valence_top_at": "Γ", "conduction_bottom_at": "Γ", "valence_spin_splitting_meV": 0, "valence_spin_splitting_coefficient_α_eV_Å": "under 0.05", "conduction_spin_splitting_meV": 0, "conduction_spin_splitting_coefficient_α_eV_Å": "under 0.05"}, "ground_state": {"method": "r²SCAN+rVV10", "program": "dft", "energy_above_hull_meV_per_atom": 179, "magnetic_order": "none"}, "notes_on_the_results": {"notes": ["Without the coupling, the conduction edge at Γ has three levels within 155 meV. With it, the second pair of levels there lies 112 meV higher than the first, and the third 155 meV higher. The closest fit to one threefold level has a split-off energy of 3.3 meV. That doesn't count as a value, since unrelated levels can fit so small an energy by chance.", "Without the coupling, the valence edge isn't a threefold level that lies clear of the other bands, so it gets no split-off energy.", "Spins at the valence edge: the band's two branches lie within 1 meV of each other. Near Γ they have no splitting that is linear in k, or one with a coefficient under 0.05 eV Å.", "Spins at the conduction edge: the band's two branches lie within 1 meV of each other. Near Γ they have no splitting that is linear in k, or one with a coefficient under 0.05 eV Å."]}, "run_times": {"this_property": ["r²SCAN single point (42 atoms, 18 k-points): 19 s on 4 vCPUs (AMD EPYC).", "r²SCAN single point (42 atoms, 96 k-points): 17 s on 16 vCPUs (AMD EPYC).", "r²SCAN single point with band energies (42 atoms, 18 k-points, bands at 54 k-points): 19 s on 16 vCPUs (AMD EPYC).", "r²SCAN single point with band energies (42 atoms, 18 k-points, bands at 4 k-points): 23 s on 4 vCPUs (AMD EPYC).", "r²SCAN+SOC single point with band energies (42 atoms, 18 k-points, with a search for the band edges over many further k-points): 87 s on 16 vCPUs (AMD EPYC).", "Together these used 36 vCPU-minutes."]}}